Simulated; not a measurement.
{"material": "amorphous SiO₂", "defect": "Cl in place of O", "method": "These results are calculated by density functional theory, in the hybrid HSE06 unless a key names another functional. The film is modelled by 6 periodic cells, with no surface, which were chosen from 12 for a low energy, a wide gap and few dangling bonds. First the learned potential PET-MAD-S 1.6 quenched them from the melt at about 80 K/ps, with springs to keep hot anions from pairing. r²SCAN then aged each by keeping whichever of over 100 local disturbances lowered it, and r²SCAN+rVV10 relaxed it to zero stress. Plain r²SCAN then relaxed its atoms once more. Each site is a random O atom of a cell. The film only relaxes about the defect, and isn't melted or annealed with it, so an impurity that was there during growth may be bonded otherwise. Our plane-wave PAW DFT code relaxed each charge at fixed volume and spin, first in r²SCAN (500 eV) from distorted starts and from the neighbouring charges' structures, and then in HSE06 (450 eV) from the best of those, at the k-point (¼, ¼, ¼), with Γ too for the band edges. Spin–orbit coupling and zero-point motion are left out. Charged cells have Kumagai and Oba's correction, and vertical levels that of Gake et al., both in our own code, with the film's dielectric constants from perturbation theory in r²SCAN, at Γ in one to three of its cells.", "known_error": "In our tests, mostly on vacancies, H and main-group guests in oxides and nitrides, a site's thermodynamic level in HSE06 moved by 0.05 eV in VASP at the same structures (root mean square), by 0.2 in a cell four times as large, and by 0.2 with 60% more starts, which moved a mean of six sites by 0.1. Most hardly moved, and a few by 1 eV or more. Those starts moved HSE06's vertical levels by 0.4 eV, and formation energies in both HSE06 and r²SCAN by 0.2, apart from two sites in Si₃N₄. Where we compared them, HSE06's gaps of such cells lay from about 1.5 eV under measured ones (SiO₂ and AlN) to about 1 over (Nb₂O₅), so whether a level near an edge is in a real film's gap isn't settled.", "check_against_measurements": "In HSE06, eleven vertical levels in amorphous oxides were 0.9 eV from measured absorption, photoemission and detrapping energies (root mean square), which misses our bar of 0.6, though an absorption also has the attraction that these leave out. The error in a change was 1.2 eV, against 2.1 for predicting none. HSE06's thermodynamic levels in two silicate glasses failed against redox potentials in melts: under 80% of pairs were in order, and changes were worse than predicting none. A melt compensates each charge and these cells don't, and the errors follow the defect's charge, by about 1 eV for each unit.", "warnings": ["Some of these results are doubtful; see the notes after them."], "definitions": "A level is the Fermi level at which two relaxed charges are equal in energy, whatever barrier lies between them. A vertical level keeps the atoms of its first charge, and has no attraction between electron and hole. Each method's edges are its own highest filled and lowest empty levels of the same cell with nothing added. They can be tail states, and they and the film's own traps can lie on the miscoordinated atoms that a fast quench leaves. U is the level at which a charge gains an electron less that at which it loses one. It is given only at sites where every carrier is on or beside the defect, so its mean needn't be the difference of the mean levels. A carrier counts as spread if under about half of it lies in a sphere of 15 atoms' volume. So small a cell can't hold a shallow, hydrogen-like state. A state with no unpaired electron is spin-restricted. Each method has its own state of each charge, which is the lowest that it found, except that one with a spread carrier has to be 0.7 eV lower to count, and one with a carrier trapped elsewhere 0.5 eV. Charges that weren't tried can be lower, as the film itself can trap further carriers. A bond is any contact within 0.45 Å of the covalent radii's sum that no third atom bridges at over 80°. Formation energies have the Fermi level at the method's own valence edge, and exchange atoms with Cl₂ molecules and O₂ molecules. They leave out what the glass itself gained, where undoing the defect shows a gain. An atom's spin or share is that in its Voronoi cell.", "charges_tried": ["+1", "0", "−1"], "site": "5 of 6", "place_angstrom": [7.79, 10.16, 4.8], "bonds_of_the_O_that_was_there_in_r2scan": "Si at 1.61, Si at 1.61 Å", "the_host_cells_atoms_by_number_of_bonds_in_r2scan": {"O": {"2": 72}, "Si": {"4": 36}}, "structure_before_relaxing_made_from_the_r2scan_host": {"lattice_angstrom": [[11.877, -0.06, -0.297], [-0.068, 11.385, -0.465], [-0.317, -0.476, 11.243]], "positions_angstrom": {"O1": [5.76, 6.25, 10.24], "O2": [6.48, -0.36, 7.38], "O3": [9.84, 4.15, 0.96], "O4": [4.8, 6.81, 7.69], "O5": [5.25, 3.54, -0.12], "O6": [11.4, 9.49, 7.95], "O7": [1.22, 1.02, 10.57], "O8": [0.94, 4.47, 8.99], "O9": [3.06, 2.71, 9.34], "O10": [4.76, 6.53, 3.7], "O11": [6.75, 5.13, 1.15], "O12": [8.39, 1.08, 6.36], "O13": [3.46, 5.29, 9.33], "O14": [11.2, 0.19, 5.59], "O15": [4.84, 10.05, 8.8], "O16": [8.43, 9.53, -0.23], "O17": [0.31, 7.93, 6.27], "O18": [10.52, 5.15, 7.31], "O19": [1.69, 4.62, 3.09], "O20": [1.73, 10.85, 5.32], "O21": [11.64, 9.66, 3.37], "O22": [7.74, 4.56, 10.16], "O23": [3.38, 1.71, 6.04], "O24": [1.14, 8.69, 1.66], "O25": [3.09, -0.08, 7.99], "O26": [7.16, 10.96, 9.42], "O27": [11.54, 10.78, 1.01], "O28": [11.13, 3.67, 3.34], "O29": [5.88, 9.14, 3.41], "O30": [1.48, 3.14, 5.09], "O31": [8.21, 7.13, 0.59], "O32": [2.55, 6.49, 1.58], "O33": [5.38, 1.32, 9.15], "O34": [4.0, 4.14, 4.92], "O35": [0.9, 0.68, 3.74], "O36": [10.39, 8.42, 1.27], "O37": [9.08, 2.22, 2.79], "O38": [0.43, 2.06, 1.6], "O39": [10.5, 5.2, 9.89], "O40": [5.85, 4.47, 8.34], "O41": [8.43, 3.48, 5.41], "O42": [0.14, 6.98, 8.76], "O43": [8.76, 6.06, 5.4], "O44": [2.18, 11.55, 1.0], "O45": [9.72, 10.61, 9.69], "O46": [0.37, 5.49, 5.24], "O47": [2.37, 10.06, 9.78], "O48": [11.27, 2.87, 10.47], "O49": [2.61, 6.65, 6.09], "O50": [4.87, 4.12, 2.52], "O51": [2.78, 4.05, 7.15], "O52": [8.74, 4.79, 3.16], "O53": [9.83, 7.63, 7.18], "O54": [2.08, 3.88, 0.6], "O55": [8.58, 0.67, 0.89], "O56": [3.46, 8.61, 2.96], "O57": [8.94, 10.24, 7.17], "O58": [8.21, 9.15, 2.38], "O59": [2.93, 8.65, 7.65], "O60": [7.23, 0.16, 3.11], "O61": [4.5, 8.36, 5.51], "O62": [6.49, 4.88, 4.53], "O63": [12.04, 5.45, 0.88], "O64": [10.86, 0.6, 8.24], "O65": [10.53, 2.55, 6.63], "O66": [8.22, 3.13, 7.99], "O67": [8.02, 5.79, 7.86], "O68": [1.38, 7.4, 3.87], "O69": [1.12, 1.52, 7.31], "O70": [4.06, 1.26, -0.15], "O71": [6.72, 2.42, 1.75], "Si72": [2.38, 0.64, 6.76], "Si73": [1.17, 6.89, 5.38], "Si74": [8.08, 4.83, 4.62], "Si75": [5.0, 4.93, 3.92], "Si76": [8.91, 2.57, 6.63], "Si77": [0.38, 11.02, 4.43], "Si78": [1.68, 5.13, 1.58], "Si79": [2.34, -0.01, 11.17], "Si80": [4.96, 5.73, 8.9], "Si81": [11.41, 1.22, 6.86], "Si82": [0.97, 2.71, 0.21], "Si83": [2.16, 7.78, 2.51], "Si84": [0.64, 4.23, 4.26], "Si85": [2.52, 4.12, 8.73], "Si86": [3.27, 9.99, 8.44], "Si87": [7.87, 1.35, 2.16], "Si88": [11.62, 9.34, 1.76], "Si89": [11.41, 7.98, 7.39], "Si90": [5.91, 3.77, 1.33], "Si91": [10.19, 10.55, 8.15], "Si92": [8.62, 11.03, -0.79], "Si93": [7.47, 4.44, 8.57], "Si94": [5.99, -0.18, 8.91], "Si95": [4.7, 8.15, 3.91], "Si96": [9.28, 6.15, 6.92], "Si97": [3.75, 7.59, 6.74], "Si98": [-0.37, 5.43, 8.9], "Si99": [9.73, 3.69, 2.53], "Si100": [0.83, 0.6, 2.14], "Si101": [4.27, 1.99, 10.14], "Si102": [7.25, 6.03, -0.09], "Si103": [7.87, 10.96, 6.2], "Si104": [8.8, 8.56, 1.0], "Si105": [10.65, 4.21, 11.17], "Si106": [7.23, 10.04, 3.3], "Si107": [2.95, 3.27, 5.77], "Cl108": [7.79, 10.16, 4.8]}}, "gap_in_hse06_ev": 7.45, "gap_in_r2scan_ev": 6.3, "levels": [{"charges": "+1/0", "above_valence_edge_in_hse06_ev": 4.88, "below_conduction_edge_in_hse06_ev": 2.57, "above_valence_edge_in_r2scan_ev": 3.9, "notes_on_hse06": ["Here a carrier lies mainly on the film's atoms beyond the defect's first neighbours at charge 0, in a trap that the film has anyway or that the defect made."]}, {"charges": "0/−1", "above_valence_edge_in_hse06_ev": 4.96, "below_conduction_edge_in_hse06_ev": 2.49, "above_valence_edge_in_r2scan_ev": 4.1, "notes_on_hse06": ["Here a carrier lies mainly on the film's atoms beyond the defect's first neighbours at charge 0, in a trap that the film has anyway or that the defect made."]}], "vertical_levels": [{"from_charge": "−1", "to_charge": "0", "above_valence_edge_in_hse06_ev": 2.1, "below_conduction_edge_in_hse06_ev": 5.35}], "states_in_hse06": [{"charge": "+1", "unpaired_electrons": 0, "lowest_of_the_charges_tried_at_fermi_levels": "below 4.88 eV", "formation_energy_in_hse06_ev": 0.38, "formation_energy_in_r2scan_ev": 1.19, "correction_included_in_hse06_ev": 0.54, "bonds_of_the_added_Cl": "Si at 2.17, Si at 2.19 Å", "unpaired_electrons_tried_in_either_method": [0], "starts": {"HSE06": 1, "r²SCAN": 7}, "largest_force_ev_per_angstrom": 0.028, "relaxed_positions_of_atoms_that_moved_over_0.15_angstrom": {"O16": [8.56, 9.48, -0.51], "O22": [7.7, 4.43, 10.08], "O29": [5.73, 9.26, 3.48], "O31": [8.31, 7.06, 0.37], "O36": [10.24, 8.53, 1.39], "O45": [9.79, 10.82, 9.78], "O55": [8.47, 0.5, 0.98], "O57": [8.99, 10.32, 7.35], "O58": [7.78, 9.12, 1.94], "Si91": [10.31, 10.62, 8.27], "Si103": [7.95, 11.04, 6.4], "Si104": [8.75, 8.53, 0.78], "Si106": [7.03, 10.02, 2.99], "Cl108": [8.27, 9.67, 4.76]}}, {"charge": "0", "unpaired_electrons": 1, "carriers": "some trapped elsewhere in the film", "lowest_of_the_charges_tried_at_fermi_levels": "above 4.88 eV and below 4.96 eV", "formation_energy_in_hse06_ev": 5.25, "formation_energy_in_r2scan_ev": 5.1, "bonds_of_the_added_Cl": "Si at 2.01 Å", "atoms_with_most_spin": [{"atom": "Si106", "spin": 0.7, "from_the_added_atom_angstrom": 3.2, "bonds": "O at 1.62, O at 1.63, O at 1.67 Å"}], "other_minima": [{"uncorrected_energy_over_this_in_hse06_ev": 0.55, "unpaired_electrons": 1, "carriers": "on or beside the defect"}, {"uncorrected_energy_over_this_in_hse06_ev": 0.75, "unpaired_electrons": 1}], "unpaired_electrons_tried_in_either_method": [1], "starts": {"HSE06": 4, "r²SCAN": 16}, "largest_force_ev_per_angstrom": 0.023, "relaxed_positions_of_atoms_that_moved_over_0.15_angstrom": {"O12": [8.45, 0.98, 6.24], "O16": [8.63, 9.52, -0.57], "O22": [7.68, 4.41, 10.06], "O24": [0.96, 8.61, 1.67], "O26": [7.22, 11.14, 9.45], "O29": [5.71, 9.22, 3.4], "O31": [8.35, 7.09, 0.27], "O36": [10.18, 8.56, 1.41], "O45": [9.86, 10.9, 9.8], "O55": [8.57, 0.54, 0.99], "O57": [8.98, 10.36, 7.44], "O58": [7.68, 9.14, 1.83], "O60": [7.05, 0.25, 3.05], "O64": [11.04, 0.62, 8.23], "O66": [8.15, 3.01, 7.9], "O71": [6.79, 2.5, 1.61], "Si91": [10.32, 10.65, 8.28], "Si93": [7.42, 4.33, 8.47], "Si102": [7.28, 6.0, -0.24], "Si103": [7.97, 10.91, 6.33], "Si104": [8.71, 8.58, 0.73], "Si106": [6.43, 10.1, 2.23], "Cl108": [8.16, 9.55, 4.87]}}, {"charge": "−1", "unpaired_electrons": 0, "carriers": "on or beside the defect", "lowest_of_the_charges_tried_at_fermi_levels": "above 4.96 eV", "formation_energy_in_hse06_ev": 10.21, "formation_energy_in_r2scan_ev": 9.19, "correction_included_in_hse06_ev": 0.34, "bonds_of_the_added_Cl": "Si at 2.34 Å", "shortest_new_or_shortened_unbridged_contacts_between_the_films_cations": ["Si103–Si106 at 2.48 Å"], "unpaired_electrons_tried_in_either_method": [0, 2], "starts": {"HSE06": 1, "r²SCAN": 15}, "largest_force_ev_per_angstrom": 0.008, "relaxed_positions_of_atoms_that_moved_over_0.15_angstrom": {"O2": [6.36, -0.47, 7.29], "O5": [5.32, 3.41, -0.03], "O8": [1.06, 4.49, 9.13], "O12": [8.22, 0.79, 6.27], "O15": [4.69, 10.01, 8.73], "O16": [8.39, 9.59, 0.0], "O18": [10.7, 5.0, 7.38], "O25": [2.9, -0.05, 8.04], "O26": [7.04, 10.66, 9.34], "O29": [5.84, 9.31, 3.5], "O37": [9.26, 2.1, 2.64], "O41": [8.13, 3.19, 5.33], "O43": [9.05, 5.65, 5.37], "O45": [9.57, 10.51, 9.61], "O52": [8.64, 4.57, 3.13], "O53": [9.92, 7.43, 7.13], "O55": [8.37, 0.78, 0.7], "O57": [8.92, 10.15, 7.01], "O58": [8.21, 9.09, 2.61], "O59": [2.77, 8.64, 7.66], "O61": [4.24, 8.47, 5.5], "O65": [10.27, 2.4, 6.58], "O66": [8.01, 2.94, 7.94], "O67": [8.15, 5.58, 7.79], "O69": [0.96, 1.56, 7.26], "O71": [6.79, 2.5, 1.93], "Si74": [8.06, 4.63, 4.63], "Si76": [8.64, 2.29, 6.56], "Si81": [11.26, 1.16, 6.83], "Si91": [10.07, 10.47, 8.07], "Si94": [5.92, -0.31, 8.82], "Si96": [9.44, 5.93, 6.9], "Si103": [7.68, 10.55, 5.96], "Si104": [8.75, 8.57, 1.18], "Si106": [7.29, 10.11, 3.55], "Cl108": [7.21, 8.26, 5.96]}}], "notes_on_the_results": {"warnings": ["HSE06 often shares a hole between two O in silica, as at five of our six sites of Al there, where spin resonance finds it on one."]}}